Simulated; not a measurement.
{"formula": "ZrCoAs", "space_group": "Pnma", "property": "magnetic moments under pressure", "method": {"name": "r²SCAN, from cells of slightly less and more volume with the shape and atoms relaxed, at 0 K", "program": "dft", "known_error": "In our tests of r²SCAN on three strongly magnetic metals, the net moment's fall with pressure was within 12% of the measured one in two of them, but three times too small in YFe₂, and in 29 crystals whose d ln m/d ln V was 1 or more, another meta-GGA found no magnetic order in half, and typically differed by a factor of two in the rest."}, "notes": ["The remaining notes are on the crystal's structure and ground state.", "r²SCAN puts the magnetic metals Cr, Fe and Co too low in energy beside many of their compounds, so one that has been made can seem unstable, most of all where that element is among its competing phases."], "caution": "The crystal's structure or ground state is in some doubt; see the notes after the results.", "structure": {"cell": {"a": 6.517, "b": 3.842, "c": 7.223}, "sites": [["Zr", "4c", 0.0158, 0.25, 0.1891], ["Co", "4c", 0.137, 0.25, 0.5628], ["As", "4c", 0.271, 0.25, 0.888]], "relaxed_in": "r²SCAN", "starting_structure": "a calculated one from the Materials Cloud three-dimensional crystals database, as copied in the data set Massive Atomic Diversity"}, "values": {"log_moment_slope_with_log_volume": 16.0, "hydrostatic_bulk_modulus_GPa": 165}, "ground_state": {"method": "r²SCAN", "program": "dft", "energy_above_hull_meV_per_atom": 35, "magnetic_order": "antiferromagnetic", "kind_of_order_is_decided_in_this_method": false}, "notes_on_the_results": {"notes": ["With 2% less and more volume (steps of 0.02 in ln V), and the shape and atoms relaxed, in the same magnetic order, the pressure changes by +3.44 and −3.15 GPa, which is a bulk modulus of 165 GPa. Each 1% of volume changes a by 0.36%, b by 0.39% and c by 0.24%.", "The integral of the spin density's size, which is 0.21 μB per atom, changes by −37.95% when squeezed and by +26.16% when stretched, so d ln m/d ln V is 16.03.", "The remaining notes are on the crystal's structure and ground state.", "The crystal lies 35 meV per atom above another structure of this formula, one built by analogy with a form of ZrIrAs, in space group F-43m.", "The magnetic order is undecided, since the lowest states are too close to rank with confidence. DFT often gives a metal weak moments that the real one lacks, so this one's may not be real.", "The ground state's bands, in r²SCAN, touch or overlap only slightly, and that functional can close a real gap."]}, "run_times": {"this_property": ["r²SCAN relaxation in a fixed cell, 7 runs (12 atoms, 500 k-points, spin-polarised): from 40 s (1 step) to 95 s (4 steps) on 16 vCPUs (AMD EPYC), summing to 8.4 min."]}}